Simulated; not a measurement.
{"formula": "BaTe2F10", "space_group": "C2/c", "property": "point defect", "of": {"defect": "Cr on Te's site"}, "method": {"name": "r²SCAN+rVV10 supercell at one k-point, searched from several starting structures in PBEsol, corrected for its size, and set against HSE06's band edges", "program": "VASP 6.6.1, with our DFT code for the band edges and the permittivity, and pydefect 0.10.1 for the correction", "known_error": "Twenty-nine levels of Ti to Cu, nearly all in tetrahedral semiconductors, were 0.2 eV from measured ones on average, but both in gaps of over 3.5 eV were 0.8 too high; formation energies were 0.5 eV off for Schottky and Frenkel pairs, nearly all in halides, and a like calculation of neutral oxygen vacancies was 0.8 eV off."}, "notes": ["Charges from +2 to −4 were calculated, in a supercell of 78 atoms whose images lie 10.0 Å apart. There, at one mean-value k-point, away from Γ, VASP relaxed 36 defect structures with PBEsol, and then, with r²SCAN+rVV10, the best at each charge that the defect held. A relaxation stops, often at its first step in the second functional, once it is predicted to gain under 4 meV more in the first or 8 meV in the second, and that gain is counted. One that runs out of steps may have up to 50 meV left. The size correction (after Kumagai and Oba) uses a static permittivity of 6.4 to 10.0 by axis.", "Only the nearest neighbours are listed, so longer bonds may be left out.", "The remaining notes are on the crystal's structure and ground state.", "The gap of a halide in r²SCAN+rVV10 is typically 25 to 35% too narrow, by our tests."], "caution": "Some of these results are doubtful; see the notes after them.", "values": {"stable_charges": null, "transition_levels": null, "formation_energy_with_fermi_level_at_valence_band_top_eV": null, "formation_energy_with_fermi_level_in_mid_gap_eV": null}, "structure": {"cell": {"a": 17.112, "b": 4.816, "c": 9.992, "beta": 111.54}, "sites": [["Ba", "4e", 0, 0.04, 0.25], ["Te", "8f", 0.1606, 0.452, 0.5642], ["F", "8f", 0.061, 0.2538, 0.555], ["F", "8f", 0.0737, 0.4389, 0.8695], ["F", "8f", 0.1094, 0.2747, 0.1522], ["F", "8f", 0.1676, 0.0968, 0.4625], ["F", "8f", 0.2024, 0.2612, 0.7485]], "relaxed_in": "r²SCAN+rVV10", "starting_structure": "a calculated one from the Materials Project"}, "ground_state": {"method": "r²SCAN+rVV10", "program": "our DFT code", "energy_above_hull_meV_per_atom": 0, "magnetic_order": "none"}, "notes_on_the_results": {"notes": ["The band edges are HSE06's, by our DFT code, 6.6 eV apart. Aligned by the mean electrostatic potential, HSE06's valence-band top lies 0.64 eV below r²SCAN+rVV10's, and its conduction-band bottom 0.41 eV above r²SCAN+rVV10's, whose gap is 5.51 eV with the supercell's settings. These values leave out spin–orbit coupling, which narrows the ground state's gap by 0.10 eV. Unless it is said below, a deep level stays put while those edges move, so its depth changes by that edge's shift.", "The defect's levels aren't settled, since at a charge of +2, +1 and 0 a run didn't finish or didn't settle, and at a charge of −4 the whole cell rearranged. Started from the same rearrangement, the perfect supercell gains nothing that matters in PBEsol, so the rearrangement is the defect's own, and reaches too far for this cell.", "The study goes on without counting those runs of the defect, so none of the numbers below is settled. That leaves no calculated state at a charge of +2, +1 and −4, though one there may be stable. It may lie far lower, so any formation energy below may be far too high, and any charge beyond those that were calculated is a guess. As the Fermi level rises through the gap, the defect's charge goes from 0 to −1, then −2, then −3. (0/−1) lies 2.50 eV above the valence-band top and 4.06 eV below the conduction-band bottom. (−1/−2) lies 5.34 eV above the valence-band top and 1.21 eV below the conduction-band bottom. (−2/−3) lies 5.85 eV above the valence-band top and 0.71 eV below the conduction-band bottom.", "At a charge of 0, with two unpaired electrons and 96% of the atoms' spin on one Cr, it has 5 F at 1.75 to 1.82 Å, where Te had 5 F at 1.92 to 2.04 Å, and lies 0.4 Å off the site. At a charge of −1, with three unpaired electrons and 96% of the atoms' spin on one Cr, it has 5 F at 1.84 to 1.93 Å, where Te had 5 F at 1.92 to 2.04 Å, and lies 0.5 Å off the site. At a charge of −2, with two unpaired electrons and 76% of the atoms' spin on one Cr, it has 5 F at 1.85 to 1.93 Å, where Te had 5 F at 1.92 to 2.04 Å, and lies 0.5 Å off the site. At a charge of −3, with five unpaired electrons and 80% of the atoms' spin on one Cr, it has 5 F at 1.95 to 2.22 Å, where Te had 5 F at 1.92 to 2.04 Å, and lies 0.3 Å off the site.", "Formation energy, not settled: 0.71 eV with the Fermi level in mid-gap (1.49 eV at the valence-band top and −4.49 eV at the conduction-band bottom), under the conditions of growth that favour the defect most, with chemical potentials, counted from the elements at 0 K, of −6.51 eV for Cr and −3.52 eV for Te, in equilibrium with solid CrF₃ from the Materials Project, solid TeF₆ from the Materials Project and solid BaCrF₅ from the Materials Project. Where the energy is below zero, the defect would form until it had moved the Fermi level.", "At a charge of 0 the defect can capture an electron from the conduction-band bottom, which frees 4.06 eV. Its luminescence isn't settled, since its levels aren't, so these numbers are only for information. The atoms then move, by 3.7 amu^½ Å in mass-weighted distance, and give 1.39 eV to phonons, so the emission peaks at 2.66 eV. Of that relaxation, 0.48 eV is the correction for the cell's size, mostly for the ions' polarisation beyond it. The motion and its forces are only those within the cell. By the forces that set off that motion, the phonons' mean energy is 68 meV, and so the Huang–Rhys factor is 21. That makes the band 0.72 eV wide at half its height in the cold, and 0.78 eV at 300 K. The two states' parabolas cross 1.3 eV up, which is the classical barrier to capture without light. Any error in HSE06's gap passes into these energies.", "At a charge of +2, +1, 0, −2, −3 and −4 at least one starting structure didn't settle, or rearranged the whole cell, and is left out. Where Cr has a partly filled d or f shell, its levels are less sure, since r²SCAN misplaces such a shell. The spin isn't settled, since with four unpaired electrons the charge of −2 lies only about 0.01 eV higher than with two.", "These further numbers aren't settled. A state at a charge of −4 isn't counted, since the whole cell rearranged. If it is counted, then by r²SCAN+rVV10's own states, at 0, −1, −2, −3 and −4, (−2/−4) lies 1.09 eV below the conduction-band bottom."]}, "run_times": {"this_property": ["Our DFT code, r²SCAN single point (26 atoms, 30 k-points): 13 s on 4 vCPUs (AMD EPYC).", "Our DFT code, r²SCAN single point (26 atoms, 108 k-points): 18 s on 16 vCPUs (AMD EPYC).", "Our DFT code, r²SCAN single point with band energies, 3 runs (26 atoms, 30 k-points): from 12 s (bands at 33 k-points) to 14 s (bands at 67 k-points) on 16 vCPUs (AMD EPYC), summing to 39 s.", "Our DFT code, HSE06 single point with band energies (26 atoms, 16 k-points, bands at 4 k-points): 2.2 min on 16 vCPUs (AMD EPYC).", "Our DFT code, r²SCAN single point with band energies (26 atoms, 60 k-points, bands at 4 k-points): 23 s on 4 vCPUs (Intel Xeon 6975P-C).", "Our DFT code, r²SCAN DFPT Γ-point phonons, permittivity and Born charges with their ground state (26 atoms, 30 k-points, further k-points of its own for the field's response): 77 s on 16 vCPUs (AMD EPYC).", "pydefect, finite-size charge corrections, 22 runs: 2 to 3 s each on 4 vCPUs (AMD EPYC), summing to 49 s.", "Its runs, timed or not, include those on the perfect crystal, and any on an element, but not those behind its hull of competing phases."]}}